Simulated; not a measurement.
{"formula": "Ba2CoSi2O7", "space_group": "P-42_1m", "property": "effective masses", "method": {"name": "r²SCAN+U without spin–orbit coupling or phonons, as the bare bands' conductivity masses, averaged over each edge's carriers at 300 K", "program": "The DFT code and BoltzTraP2 26.3.1"}, "notes": ["A carrier's mass is the harmonic mean over directions.", "The distance to the next band is the least at one k-point, among the states within 0.1 eV of the edge.", "The moments are held in their order, which a real crystal may have lost at 300 K. Another order, even of nearly the same energy, can halve or double a heavy mass.", "Values are capped at 50 mₑ. A heavier mass is only rough, and the interpolation's noise can make it far too light.", "These masses can depend strongly on the U, and with the same U two codes differed by a quarter in one of our tests. Real carriers in such a crystal may hop as small polarons, which are left out.", "The remaining notes are on the crystal's structure and ground state.", "In our tests on oxides, the gap in r²SCAN with a U missed measured ones by 0.5 eV on average, and was about as often too wide as too narrow.", "r²SCAN+U can choose the wrong magnetic order, or give one to a crystal that really has none."], "caution": "Some of these results are doubtful; see the notes after them.", "values": {"electron_mass_mₑ": 4.8, "electron_masses_by_direction_mₑ": {"in the ab plane": 4.6, "along c": 5.3}, "electron_density_of_states_mass_mₑ": 2.3, "effective_density_of_conduction_states_at_300_K_per_cm3": 8.8e+19, "conduction_bottom_at": "Γ", "distance_to_the_next_conduction_band_of_its_spin_eV": 0.0, "hole_mass_mₑ": 15, "hole_masses_by_direction_mₑ": {"in the ab plane": 11, "along c": "over 50"}, "hole_density_of_states_mass_mₑ": 12, "effective_density_of_valence_states_at_300_K_per_cm3": 1e+21, "valence_top_at": "M", "distance_to_the_next_valence_band_of_its_spin_eV": 0.39}, "structure": {"cell": {"a": 8.239, "c": 5.415}, "sites": [["Ba", "4e", 0.1653, 0.6653, 0.4906], ["Co", "2a", 0, 0, 0], ["Si", "4e", 0.3637, 0.8637, 0.042], ["O", "2c", 0, 0.5, 0.8629], ["O", "4e", 0.3602, 0.8602, 0.746], ["O", "8f", 0.0779, 0.1962, 0.8222]], "relaxed_in": "r²SCAN+U (U = 2.3 eV on Co)", "starting_structure": "a measured one from the Crystallography Open Database"}, "ground_state": {"method": "r²SCAN+U", "program": "dft", "energy_above_hull_meV_per_atom": 0, "magnetic_order": "antiferromagnetic"}, "notes_on_the_results": {"notes": ["Holes, whose edge lies at M: 10.7 mₑ in the ab plane and 96 along c, with a harmonic mean of 15.3. Their density-of-states mass, with all bands and valleys, is 12.0 mₑ. At the edge's own wavevector, the next band of its spin lies 0.56 eV lower. Among the states within 0.1 eV of the edge, that vertical distance falls to about 0.39 eV."], "on_the_method": {"known_error": "We have no test on magnets or on bands as narrow as its electrons' and holes', whose masses depend strongly on the functional and the U, and whose real carriers often hop as small polarons."}}, "run_times": {"this_property": ["r²SCAN+U single point with band energies, 6 runs (24 atoms, 175 k-points, spin-polarised): from 61 s (bands at 68 k-points) to 5.6 min (bands at 320 k-points) on 16 vCPUs, summing to 14 min.", "BoltzTraP2, band interpolation and Boltzmann transport (24 atoms, 12 bands, 252 irreducible k-points): 12 s on 4 vCPUs (AMD EPYC).", "Together these used 3.8 vCPU-hours."]}}